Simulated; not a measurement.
{"formula": "BiMn2ScO6", "space_group": "R3", "property": "magnetic ground state among collinear orders", "method": {"name": "r²SCAN+U (U = 1.7 eV on Mn)", "program": "dft", "known_error": "On oxides and halides with a U in our tests, it told rightly whether a magnet has a net moment or is an antiferromagnet in 158 of 184, missed measured ordered moments by 0.3 μB on average, and gave an order to 10 of 11 that really have none. Its competing phases and elements may have used any of our builds. Put on one zero, their energies agreed within 0.13 meV per atom in nine of ten, but about one magnetic run in fifty ended in another state."}, "notes": ["The moments are spins alone, and a site's is that within a sphere whose radius is about 0.4 of its atom's shortest bond.", "A label such as Mn1 counts that element's sites, in the structure's order.", "The values with spin–orbit coupling rest on a further run, with no atom moved and the spins started along c. All the others leave it out.", "In our tests on oxides of divalent Mn or Ni, the gap in r²SCAN with a U was mostly too narrow, by up to 1.8 eV."], "caution": "Some of these results are doubtful; see the notes after them.", "structure": {"cell": {"a": 5.363, "c": 14.109}, "sites": [["Bi", "3a", 0, 0, 0], ["Mn", "3a", 0, 0, 0.2163], ["Mn", "3a", 0, 0, 0.7285], ["Sc", "3a", 0, 0, 0.5163], ["O", "9b", 0.0516, 0.6829, 0.7958], ["O", "9b", 0.0907, 0.3383, 0.2873]], "relaxed_in": "r²SCAN+U (U = 1.7 eV on Mn)", "starting_structure": "a calculated one from the Alexandria database"}, "values": {"magnetic_order": "ferromagnetic", "kind_of_order_is_decided_in_this_method": true, "net_moment_μB_per_formula_unit": 8.0, "magnetisation_T": 0.8, "site_moments_μB": {"Mn1": 2.93, "Mn2": 4.03}, "with_spin_orbit": {"sizes_of_spin_moments_μB": {"Mn": {"from": 2.93, "to": 4.03}}, "net_spin_moment_μB_per_formula_unit": 8.0}, "without_it_on_the_same_k_points": {"sizes_of_spin_moments_μB": {"Mn": {"from": 2.93, "to": 4.03}}, "net_spin_moment_μB_per_formula_unit": 8.0}, "list_of_orders": [{"order": "parallel spins", "energy_meV_per_magnetic_atom": 0}, {"order": "spins opposed in 1/6 of the Mn1–Mn2 pairs at 3.79 Å and 1/6 at 3.99 Å", "energy_meV_per_magnetic_atom": 17.1}, {"order": "spins opposed in all of the Mn1–Mn2 pairs at 3.79 Å and none at 3.99 Å", "energy_meV_per_magnetic_atom": 21}, {"order": "spins opposed in 1/3 of the Mn1–Mn2 pairs at 3.79 Å and 1/3 at 3.99 Å", "energy_meV_per_magnetic_atom": 37}, {"order": "spins opposed in none of the Mn1–Mn2 pairs at 3.79 Å and all at 3.99 Å", "energy_meV_per_magnetic_atom": 82}]}, "ground_state": {"method": "r²SCAN+U", "program": "dft", "energy_above_hull_meV_per_atom": 74}, "notes_on_the_results": {"notes": ["By their coarse meshes of k-points, the list's energies can be several meV off.", "The pairs that O bridges at over 140° are Mn–O–Mn at 3.99 Å (153°).", "This is the lowest state found from nine collinear starts. The list's distances and energies, per Mn, are from rougher runs with fewer k-points, on the structure relaxed from parallel spins. An order that turns over less often, as with two layers up and two down, or unevenly, as with one spin in four, lies closer to parallel spins, at +17.1 meV per Mn in the rougher runs, but isn't counted as the best other state. At least one more order whose period is longer than the shortest in its direction lies closer too, and isn't counted either. The list leaves out further states, from +39 up."]}}